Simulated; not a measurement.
{"formula": "Ba3CrN3", "space_group": "P6_3/m", "property": "vacancy", "of": {"defect": "N vacancy", "charge": 0}, "method": {"name": "r²SCAN supercell, relaxed in a fixed cell", "program": "dft", "known_error": "In 25 pure metals the vacancy's energy was 0.3 eV from the measured one on average and up to 1.1 eV off; no alloy or metallic compound was checked, and of magnetic compounds only two oxides, whose O vacancies were 0.3 and 0.9 eV too high."}, "notes": ["It is in a supercell of 56 atoms that repeats every 10.0 Å.", "In the compound the chemical potential of N is at most its element's, and wherever it is lower, the vacancy costs less by as much."], "caution": "The crystal's structure or ground state is in some doubt; see the notes after the results.", "values": {"formation_energy_with_its_atom_put_in_its_element_eV": 3.34, "the_same_with_no_atom_moved_eV": 3.46, "element_as": "N₂ molecules", "change_of_net_moment_muB": null}, "structure": {"cell": {"a": 8.345, "c": 5.44}, "sites": [["Ba", "6h", 0.3616, 0.0794, 0.25], ["Cr", "2c", "1/3", "2/3", 0.25], ["N", "6h", 0.1354, 0.6801, 0.25]], "relaxed_in": "r²SCAN", "starting_structure": "a calculated one from the Materials Project"}, "ground_state": {"method": "r²SCAN", "program": "dft", "energy_above_hull_meV_per_atom": 0, "magnetic_order": "none"}, "notes_on_the_results": {"notes": ["Relaxing moves the nearest atom, Cr, by 0.10 Å outwards.", "It has a moment of 1.01 μB. A state with spin is lowest for the perfect supercell too, so its moment is unsure.", "Its cell has spin, and the perfect supercell too gains 0.35 eV by a weak, widely spread spin density, so it is set against that state. That gain is on the relaxation's coarser k-points, and either cell may have a lower pattern of spins, so it is rough. It doesn't show that the real crystal is magnetic. With that spin the perfect supercell has a gap of 0.5 eV on those k-points, though everything here treats the crystal as a metal. A learned potential (PET-OMat) gave DFT its first guess, and found no other low minimum by pushing the atoms around this vacancy.", "The remaining notes are on the crystal's structure and ground state.", "The ground state's bands, in r²SCAN, touch or overlap only slightly, and that functional can close a real gap."]}, "run_times": {"this_property": ["The learned potential PET-OMat, relaxations of a supercell with a vacancy (55 atoms, 1 defect position): 44 s on 16 vCPUs (AMD EPYC).", "r²SCAN relaxation in a fixed cell, 3 runs (18 k-points): from 57 s (56 atoms, 4 steps) to 5.2 min (55 atoms, spin-polarised, 4 steps) on 16 vCPUs (AMD EPYC), summing to 7.3 min.", "r²SCAN single point, 5 runs: from 48 s (14 atoms, 480 k-points) to 18 min (55 atoms, 120 k-points, spin-polarised) on 16 vCPUs (AMD EPYC), summing to 29 min.", "r²SCAN single point (14 atoms, 72 k-points): 22 s on 4 vCPUs (AMD EPYC).", "r²SCAN single point (56 atoms, 18 k-points, spin-polarised): 6.3 min on 16 vCPUs (Intel Xeon).", "r²SCAN single point (56 atoms, 18 k-points): 70 s on 4 vCPUs (Intel Xeon).", "Together these used 12 vCPU-hours.", "Its runs, timed or not, include those on the perfect crystal, but not any shared ones behind its element's energy."]}}